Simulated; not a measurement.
{"formula": "CuNb3O8", "space_group": "P2_1/c", "property": "point defect", "of": {"defect": "W on Nb's site", "site": ["Nb", "4e", 0.2478, 0.7494, 0.4242]}, "method": {"name": "HSE06 supercell at one k-point, with the atoms held where r²SCAN left them after a search in PBEsol, and corrected for its size, with a higher spin's energy counted from its closed shell's by a second code", "program": "VASP 6.6.1, with our DFT code for the band gap and the permittivities, our DFT code for the step to the valence-band top, our DFT code for the energy of a higher spin against its closed shell, and pydefect 0.10.1 for the correction", "known_error": "Twenty donors' levels were 0.13 eV from measured ones on average, but the eight deeper than 0.1 eV were 0.3 off and the worst 1.2. Any check of this hybrid's levels against measurement, here or in the notes, used r²SCAN's step from the supercell's highest filled level to the valence-band top. None was repeated with the hybrid's own step, which is used here. That step is calculated in our DFT code, and is taken to be the same in VASP. None of those checks against measurement had a state whose energy was counted from its closed shell's by a second code, as one is here."}, "notes": ["Charges from +1 to −1 were calculated, in a supercell of 96 atoms whose images lie 9.1 Å apart. There, at one mean-value k-point, away from Γ, VASP relaxed twelve defect structures with PBEsol, and then, with r²SCAN, the best at each charge that the defect held. A relaxation stops, often at its first step in the second functional, once it is predicted to gain under 4 meV more in the first or 8 meV in the second, and that gain is counted. One that runs out of steps may have up to 50 meV left. The size correction (after Kumagai and Oba) uses a static permittivity of 28 to 54 by axis. Of three sites it is on the one that is lowest at a charge of +1, by 0.07 and 0.18 eV in PBEsol. Its other charges were started only there, and on another site its levels may differ.", "Spin–orbit coupling is left out, though it is strong in the 5d shell of W, so any level or spin that involves that shell is less sure.", "The remaining notes are on the crystal's structure and ground state.", "r²SCAN binds monovalent Cu in oxides too weakly against divalent Cu and the metal, by about 0.1 eV for each Cu atom in our test against measurement. So it makes Cu₂O unstable against CuO and Cu, though the real one is stable.", "r²SCAN puts Cu's and Ag's filled d levels too high, so such a compound's gap is typically 0.8 to 1.5 eV too narrow, and can close."], "caution": "Some of these results are doubtful; see the notes after them.", "structure": {"cell": {"a": 7.523, "b": 5.047, "c": 15.314, "beta": 107.35}, "sites": [["Cu", "4e", 0.2409, 0.244, 0.0801], ["Nb", "4e", 0.0164, 0.7448, 0.1645], ["Nb", "4e", 0.2478, 0.7494, 0.4242], ["Nb", "4e", 0.4911, 0.2378, 0.3324], ["O", "4e", 0.0032, 0.0692, 0.0987], ["O", "4e", 0.0849, 0.581, 0.7844], ["O", "4e", 0.1475, 0.0734, 0.4527], ["O", "4e", 0.2349, 0.6025, 0.1549], ["O", "4e", 0.2782, 0.0781, 0.8452], ["O", "4e", 0.3507, 0.6028, 0.5387], ["O", "4e", 0.416, 0.0724, 0.2182], ["O", "4e", 0.4585, 0.5737, 0.8995]], "relaxed_in": "r²SCAN", "starting_structure": "a calculated one from the Materials Project"}, "values": {"host_band_gap_eV": 1.77, "stable_charges": [1, 0, -1], "further_charges_may_be_stable": true, "transition_levels": [{"charges": "+1/0", "above_valence_band_eV": 1.26, "below_conduction_band_eV": 0.52}, {"charges": "0/-1", "above_valence_band_eV": 1.46, "below_conduction_band_eV": 0.32}]}, "ground_state": {"method": "r²SCAN", "program": "our DFT code", "energy_above_hull_meV_per_atom": 18, "magnetic_order": "none"}, "notes_on_the_results": {"notes": ["VASP then ran HSE06 on four of the defect's structures and on the perfect cell, with the atoms held. Those are the states that were stable in r²SCAN or might become so, with any other spin that lay lowest in PBEsol but that neither of the two could hold, and the hybrid hasn't tested any other charge. The valence-band top is the perfect cell's highest level, moved by HSE06's own step from its k-point to the true top, and the gap of 1.8 eV is HSE06's by our DFT code. The step from the perfect cell's highest filled level to the valence-band top is −0.06 eV, by two HSE06 runs in our DFT code on r²SCAN's structures: the perfect supercell at its one k-point, and the crystal's own cell on a k-mesh. Having only one k-point shifts that level, usually downwards through the exact exchange, and counting the step from it cancels that error. Here that level has come out above the true top, so the step is below zero.", "As the Fermi level rises through the gap, the defect's charge goes from +1 to 0, then −1. (+1/0) lies 1.26 eV above the valence-band top and 0.52 eV below the conduction-band bottom. (0/−1) lies 1.46 eV above the valence-band top and 0.32 eV below the conduction-band bottom.", "At a charge of +1, it has 6 O at 1.80 to 2.18 Å, where Nb had 6 O at 1.85 to 2.29 Å. At a charge of 0, with one unpaired electron and 59% of the atoms' spin on one Nb, it has 6 O at 1.81 to 2.19 Å, where Nb had 6 O at 1.85 to 2.29 Å. At a charge of −1, with two unpaired electrons and 65% of the atoms' spin on two Nb and one W, it has 6 O at 1.85 to 2.16 Å, where Nb had 6 O at 1.85 to 2.29 Å.", "Where a closed shell's last filled and first empty orbitals lay close in energy and were at least partly localised, our DFT code relaxed it in r²SCAN both without spin and as a triplet. For the charge of −1, where they lay 0.06 eV apart, the triplet was then relaxed in VASP too, and there it lies 0.39 eV lower than the closed shell once the spread carriers have moved with the band edges (0.15 eV lower before), and so takes its place. Our DFT code then ran HSE06 on both spins, each held at its own structure in r²SCAN. The higher spin's energy is VASP's for the closed shell plus our DFT code's difference, and its atoms' spins are our DFT code's, by Hirshfeld's partition. In HSE06 the triplet at −1 is 0.33 eV lower than the closed shell, and takes its place. No state with opposed spins and no net moment was sought.", "At a charge of −1, HSE06 leaves a force of 0.9 eV/Å, net of any in the perfect cell, on an atom, so that state might gain up to some tenths of an eV by relaxing.", "Where W has a partly filled d or f shell, its levels are less sure, since its structures and spins come from semilocal functionals, and a hybrid too can misplace such a shell. At a charge of −1 the extra electrons spread widely from each of the search's usual starting structures that settled in PBEsol, whose conduction band lies too low. A DX centre isn't ruled out.", "Each charge's spin was chosen at a k-point that splits degenerate levels, and in PBEsol unless another came close there or a triplet was run as above, so a higher one may be the true one. Only the nearest neighbours are listed, so longer bonds may be left out.", "The charge 0 is stable by only 0.10 eV, which is within this method's error, so it may not be stable at all."]}, "run_times": {"this_property": ["Our DFT code, r²SCAN single point (48 atoms, 18 k-points): 26 s on 4 vCPUs (AMD EPYC).", "Our DFT code, HSE06 single point with band energies (48 atoms, 32 k-points, bands at 2 k-points): 9.2 min on 32 vCPUs (AMD EPYC).", "Our DFT code, r²SCAN single point with band energies (48 atoms, 36 k-points, bands at 4 k-points): 18 s on 16 vCPUs (AMD EPYC).", "Our DFT code, r²SCAN DFPT Γ-point phonons, permittivity and Born charges with their ground state (48 atoms, 48 k-points, further k-points of its own for the field's response): 11 min on 16 vCPUs (AMD EPYC).", "pydefect, finite-size charge corrections, 27 runs: 2 to 6 s each on 4 vCPUs, summing to 79 s.", "Our DFT code, r²SCAN relaxation of a supercell's atoms, to compare its spins, 2 runs (96 atoms, 1 k-point): 2.0 min (4 steps) and 8.8 min (spin-polarised, 6 steps) on 4 vCPUs (Intel Xeon).", "Our DFT code, HSE06 single point of a supercell, to compare its spins, 2 runs (96 atoms, 1 k-point): 4.9 min and 11 min (spin-polarised) on 4 vCPUs (Intel Xeon).", "Our DFT code, HSE06 single point of the perfect supercell for the step to the valence-band top (96 atoms, 1 k-point): 34 s on 16 vCPUs (Intel Xeon).", "Our DFT code, HSE06 single point with band edges for the step to the valence-band top (48 atoms, 40 k-points): 2.0 min on 16 vCPUs (Intel Xeon).", "Its runs, timed or not, include those on the perfect crystal, and the semilocal search for the defect's structures."]}}